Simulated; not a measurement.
{"step": "SiH3CH3* → CH3* + SiH3*", "face": "NiSi(111)", "about": "Part of a network of reactions for the thermal atomic layer deposition of NiSi on itself. The slab was cut from the crystal at rev-vdW-DF2's lattice (a = 5.156, b = 3.364, c = 5.600 Å), and is 8.2 Å thick, with its lowest 57% of atoms held and Ni and Si outermost. In rev-vdW-DF2 it had the lowest surface energy, by only 1 to 3%, of 39 endings of 9 low-index faces that aren't polar, each in its smallest cell, at chemical potentials midway between those of the film's equilibria with its two neighbouring solids. In rev-vdW-DF2's tests of this slab with Cl, CO and an adatom, a finer k-mesh than the energies' moved an energy of adsorption by up to 0.01 eV (0.8%), a wider cell (where the site was the same) by 0.009 eV (0.7%), and more held layers by 0.03 eV (2.3%), where the percentages are of those energies' mean size.", "method": "Plane-wave PAW DFT in our DFT code. rev-vdW-DF2 made the structures and vibrations, from starts that learned potentials proposed, and r²SCAN+rVV10, optB88-vdW and RPBE are single points on those structures. optB88-vdW is close kin to rev-vdW-DF2, so their agreement shows little, and RPBE has no dispersion, so it binds large fragments too weakly. A star marks what is adsorbed. Each fragment is alone in its cell on a clean face, where a film that grows is crowded and rough. Energies are electronic, with no zero-point energy unless they say so. The slab is Ni42Si48, with its lowest 51 atoms held, in a cell of 1.16 nm² by 25 Å, with a dipole correction. Its k-mesh is 2×2 shifted for structures and 3×3 shifted for energies, which are extrapolated from a Gaussian smearing of 0.2 eV. Each energy had a search for lower electronic states. rev-vdW-DF2's also tested for a magnet, and the other methods have spin only where it found one. Wavenumbers are with the slab held still, so by the reduced mass the stretch of a bond to one of its atoms is too low, by up to about half where that atom is much the lighter. Reactants and products are each at their lowest found, and apart, from runs that aren't among those timed here. For a metal complex that any cycle doses, a whole silane, H2, O2, O3 and N2O, that is only among the forms in which it lands from the gas. Free molecules and solids were relaxed in rev-vdW-DF2 too, in cells and meshes of their own, and each method has one cutoff for them and the slab. Atoms count as bonded within 1.22 times the sum of their covalent radii plus 0.1 Å, and hollows of different stacking aren't told apart.", "search": "The learned potential PET-MAD began 36 scans and 80 guesses with the bonds half made, and refined the lowest, which it also tried at 24 other places. Another learned potential climbed from 32 copies of the lowest tops. DFT tried 3 of the lowest paths, and a lower one may exist. Moves between sites and conformers are taken to be faster than the step. One calculator jumped between all these structures, which is the likely cause of any warning on its trajectory's energy.", "known_errors": ["Against 15 barriers of small molecules on Ru, Rh, Ir and NiAl, derived from measurements (three are those of functionals that match molecular beams, one of them RPBE), the mean absolute error was 0.41 eV (46% of the mean size) in rev-vdW-DF2, 0.50 (55%) in r²SCAN+rVV10, 0.35 (39%) in optB88-vdW and 0.16 (18%) in RPBE. On average rev-vdW-DF2 put the 7 from the gas 0.56 eV (77%) too low, the 5 splittings on the surface 0.29 eV (31%) too low and the 3 recombinations 0.28 eV (22%) too high. In rev-vdW-DF2, 29 differences between them of over 0.2 eV (0.87 on average) were 58% off, and 86% had the right sign. So rev-vdW-DF2 missed our pass mark (0.2 eV and 25%, with differences under 50% off and 85% right in sign). RPBE met it. Trends between faces are barely tested. No measured case had a halogen, a precursor or a large ligand, or was on Mo or a silicide.", "A random 162 steps were searched again on PET-MAD alone, about three times as hard and from another seed. In rev-vdW-DF2 its top was over 0.1 eV lower (about 14% of a typical barrier) in 24, and that much higher in 11. Only 10 of the lower ones were converged saddles that lead to the products, and those were at most 0.5 eV lower.", "As a test of the program alone, VASP made r²SCAN+rVV10 single points on the same structures for 1099 steps of smaller fragments without spin. Its barriers differed from our DFT code's by a mean 0.004 eV (0.6% of their mean size), and by at most 0.03."], "outcome": "The top is a saddle that was converged on DFT's forces, with a negative curvature along its mode. DFT relaxations from its two sides gave the structures before and after it. Those could stop at 0.05 eV/Å, so either may be a shelf and no true minimum.", "top_above_the_reactants_eV": {"r²SCAN+rVV10": 1.28, "optB88-vdW": 1.41, "RPBE": 1.51}, "top_above_the_free_molecule_eV": {"r²SCAN+rVV10": 0.86, "optB88-vdW": 0.99, "RPBE": 1.66, "signs": "agree"}, "reaction_energy_eV": {"rev-vdW-DF2": -1.2, "r²SCAN+rVV10": -1.39, "optB88-vdW": -1.2, "RPBE": -1.14, "range": "0.25 eV, 20% of their mean size (0.19 eV without RPBE)", "signs": "agree"}, "rates": {"about": "By transition-state theory, at kT/h over the highest in free energy of the top and the two sides, with no tunnelling, diffusion or count of equivalent paths. Where two fragments meet, a constant is per site, and is to be multiplied by both coverages. The adsorbate's atoms vibrate harmonically on a rigid slab, with imaginary modes and those under 50 cm⁻¹ raised to that, which understates the entropy of what is loosely bound.", "°C": [200, 300, 400], "forward": {"rev-vdW-DF2_zero_point_change_to_the_top_eV": -0.03, "rev-vdW-DF2_prefactor_over_the_top_at_300_°C_per_s": "2.8e+11", "log10_rate_constant_per_s": {"rev-vdW-DF2": [-2.2, 0.2, 1.9], "r²SCAN+rVV10": [-1.9, 0.5, 2.1], "optB88-vdW": [-3.3, -0.7, 1.1], "RPBE": [-4.4, -1.6, 0.3], "range": [2.5, 2.1, 1.8], "range_without_RPBE": [1.4, 1.2, 1.0]}}, "backward": {"rev-vdW-DF2_zero_point_change_to_the_top_eV": -0.03, "rev-vdW-DF2_prefactor_over_the_top_at_300_°C_per_s": "1.2e+12", "log10_rate_constant_per_s": {"rev-vdW-DF2": [-14.4, -9.8, -6.5], "r²SCAN+rVV10": [-16.0, -11.1, -7.7], "optB88-vdW": [-15.4, -10.6, -7.2], "RPBE": [-15.8, -11.0, -7.5], "range": [1.6, 1.3, 1.2], "range_without_RPBE": [1.6, 1.3, 1.2]}}, "from_the_gas": {"about": "Of an ideal gas that is trapped at every collision, and then either leaves or takes this step, on 15 sites a nm².", "collisions_per_site_and_s_at_10_Pa": [12000.0, 11000.0, 10000.0], "log10_chance_per_collision": {"rev-vdW-DF2": [-13.3, -11.5, -10.2], "r²SCAN+rVV10": [-12.6, -10.9, -9.7], "optB88-vdW": [-14.0, -12.0, -10.6], "RPBE": [-21.1, -17.9, -15.7], "range": [8.5, 7.0, 6.0], "range_without_RPBE": [1.4, 1.1, 0.9]}}}, "in_rev-vdW-DF2": {"apart": {"SiH3CH3*": "no bond to the slab", "CH3*": "C to 1 Si", "SiH3*": "Si to 1 Si"}, "along_the_path": {"before": {"eV_against_the_top_on_the_structures_mesh": -1.23, "parting_C1–Si5_Å": 1.88, "bonded": "no bond to the slab"}, "top": {"eV_against_the_top_on_the_structures_mesh": 0.0, "parting_C1–Si5_Å": 2.21, "bonded": "C to 1 Si; Si to 1 Si"}, "after": {"eV_against_the_top_on_the_structures_mesh": -1.85, "parting_C1–Si5_Å": 3.29, "bonded": "C to 1 Si; Si to 1 Ni and 1 Si"}}, "at_the_top": {"bonds_to_the_slab_Å": {"C1–Si(s)": [2.08], "Si5–Si(s)": [2.75]}, "own_bonds_Å": {"C1–H2": 1.11, "C1–H3": 1.09, "C1–H4": 1.12, "C1–Si5": 2.21, "Si5–H6": 1.5, "Si5–H7": 1.48, "Si5–H8": 1.5}, "bader_charge_e": -0.18, "bader_charges_e": {"C1": -0.83, "H2": 0.06, "H3": 0.06, "H4": 0.08, "Si5": 2.37, "H6": -0.65, "H7": -0.64, "H8": -0.65}, "work_function_eV": {"clean": 4.92, "with_it": 4.38}, "largest_move_of_a_slab_atom_Å": 0.07, "wavenumbers_cm-1": "376i 58 92 107 170 188 318 357 485 593 650 717 823 880 992 1203 1345 1357 2070 2111 2200 2681 2915 3061", "structure_Å": "C1 0.00 0.00 1.95; H2 -0.05 0.88 2.62; H3 -0.08 -0.94 2.50; H4 -0.96 0.12 1.38; Si5 2.15 0.34 2.34; H6 3.43 -0.33 1.91; H7 2.26 1.80 2.53; H8 1.84 -0.31 3.65; Si(s) 0.75 -0.10 0.01"}}, "notes": ["SiH3CH3* is taken as it lands from the gas, with no full bond from its Si to the slab. A form with one may be much lower, and may be the one in which it lands on another face.", "In RPBE the reactant lies above the free molecule at this structure, so that method's rates here mean little."], "run_times": ["a search for a fragment's poses with the learned potential PET-MAD (98 atoms): 425 s on 16 vCPUs (AMD EPYC).", "a search for a step's saddles with the learned potential PET-MAD (98 atoms): 5,429 s on 16 vCPUs (AMD EPYC).", "rev-vdW-DF2 search for a saddle and its ends in our DFT code, with the learned potential PET-MAD choosing the steps, 2 runs (98 atoms): 667 to 1,345 s each on 16 vCPUs (AMD EPYC).", "rev-vdW-DF2 relaxation of a slab in our DFT code (90 atoms): 40 s on 16 vCPUs (AMD EPYC).", "rev-vdW-DF2 single point on a slab in our DFT code, with a search for lower electronic states, 3 runs (90 to 98 atoms): 27 to 397 s each on 16 vCPUs (AMD EPYC).", "r²SCAN+rVV10 single point on a slab in our DFT code, with a search for lower electronic states, 2 runs (90 to 98 atoms): 126 to 282 s each on 16 vCPUs (AMD EPYC).", "optB88-vdW single point on a slab in our DFT code, with a search for lower electronic states, 2 runs (90 to 98 atoms): 44 to 58 s each on 16 vCPUs (AMD EPYC).", "RPBE single point on a slab in our DFT code, with a search for lower electronic states, 2 runs (90 to 98 atoms): 29 to 69 s each on 16 vCPUs (AMD EPYC).", "searches for saddles and their ends with a learned potential, and not DFT (98 atoms): 32 s on one shared H100.", "rev-vdW-DF2 force constants of an adsorbate by finite differences in our DFT code, 2 runs (98 atoms): 533 to 571 s each on 16 vCPUs (AMD EPYC)."]}